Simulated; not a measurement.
{"material": "Ge₀.₉₃₇₅Sn₀.₀₆₂₅/Si on Si₀.₅Ge₀.₅(001)", "family": "junctions of silicon, germanium and tin", "design": {"substrate": "Si0.5Ge0.5", "face": "001", "first": "Ge0.9375Sn0.0625", "second": "Si"}, "junction": "Ge₀.₉₃₇₅Sn₀.₀₆₂₅/Si on Si₀.₅Ge₀.₅(001)", "substrate": "Si0.5Ge0.5", "face": "001", "method": "VASP. Each layer is strained to the substrate's lattice and relaxed in r²SCAN+rVV10. Its band edges are HSE06's, plus the shift that spin–orbit coupling gives the valence edge in r²SCAN. A superlattice of the two, relaxed in r²SCAN, lines them up. An alloy's conduction edge is the centre of its lowest unfolded valley. Its valence edge comes from the centre of its cell's three top levels, split again by the standard three-band formula, with its parents' calculated splitting under this strain and the cell's own strength of spin–orbit coupling.", "check_against_measurements": {"summary": "Against 19 measured junctions on (001), the barrier for holes missed by 0.10 eV on average, which passed narrowly. Most were measured by only one laboratory each, 17 have pure silicon as one side, and only three differ in tin, by up to 10%. The four barriers for electrons all join silicon to alloys with at most 35% germanium, so those in germanium-rich or tin alloys are unchecked, as are junctions of germanium with its tin alloys, the (110) face and the gaps.", "properties": {"barrier for holes": {"bar": "met", "least_change_taken_as_resolved": "0.2 eV"}, "barrier for electrons": {"bar": "missed, with only four measured junctions against the six needed, though those were 0.05 eV off on average", "least_change_taken_as_resolved": "0.2 eV"}}}, "limits": "The atoms are at rest and the interfaces abrupt. Each layer is taken as coherent and uniform, whether or not it could be grown so. This method's gaps are mostly too small, by up to about 0.3 eV in cubic III–V compounds, 0.5 in cubic II–VI ones and 0.9 in ZnO, so it can close a narrow gap that is really open. Against the centre of the top levels in cells of 256 atoms, in r²SCAN without spin–orbit coupling, an alloy's valence edge was mostly within 0.04 eV, but up to 0.12 too low in alloys of very unlike anions, whose highest, partly localised level lay up to 0.18 above it. The small cell also mixes the valleys, so the conduction edge can lie 0.3 eV above the cell's lowest level, and is then uncertain by about 0.1.", "definition": "A barrier is the step in energy that a carrier meets in passing from the first layer into the second, as the mean of the superlattice's two interfaces. For electrons it is the second layer's conduction edge less the first's, and for holes the first layer's valence edge less the second's.", "barriers_eV": {"HSE06": {"electrons": -0.607, "holes": 0.817}, "HSE06 with spin–orbit coupling": {"electrons": -0.607, "holes": 0.92}}, "alignment_as_calculated": "of type III (a broken gap), with electrons in the second layer and holes in the first, whose edges overlap by 0.13 eV (within the method's error of touching)", "first_layer": {"material": "Ge0.9375Sn0.0625", "cell": "one special quasirandom structure of 32 atoms", "unstrained_a_by_Vegards_law_A": 5.705, "mean_strain_in_plane_percent": -2.87, "strain_along_growth_axis_percent": 2.27, "mean_tensile_stress_in_plane_GPa": -4.5, "mean_bond_lengths_A": {"Ge–Ge": 2.428, "Ge–Sn": 2.552}, "band_gap_eV": {"HSE06": 0.584, "HSE06 with spin–orbit coupling": 0.479}, "HSE06_valleys_above_conduction_edge_eV": {"L": [0.0, 0.02, 0.02, 0.0], "Δ": [0.05, 0.05, 0.52], "X": [0.2, 0.23, 0.65], "Γ": [0.21]}, "splitting_of_top_two_valence_bands_from_its_parents_under_this_strain_eV": 0.154, "small_cells_own_highest_level_above_the_valence_edge_eV": 0.015, "structure_before_relaxing": {"cell_A": [[7.836, 0.0, 0.0], [0.0, 7.836, 0.0], [0.0, 0.0, 11.727]], "symbols": ["Ge", "Ge", "Ge", "Ge", "Ge", "Ge", "Ge", "Ge", "Ge", "Ge", "Ge", "Ge", "Ge", "Ge", "Ge", "Ge", "Ge", "Ge", "Ge", "Ge", "Ge", "Sn", "Ge", "Ge", "Ge", "Ge", "Ge", "Ge", "Ge", "Ge", "Ge", "Sn"], "positions_A": [[0.0, 0.0, 0.733], [1.959, 0.0, 2.199], [1.959, 1.959, 3.665], [0.0, 1.959, 5.131], [0.0, 0.0, 6.597], [1.959, 0.0, 8.062], [1.959, 1.959, 9.528], [0.0, 1.959, 10.994], [0.0, 3.918, 0.733], [1.959, 3.918, 2.199], [1.959, 5.877, 3.665], [0.0, 5.877, 5.131], [0.0, 3.918, 6.597], [1.959, 3.918, 8.062], [1.959, 5.877, 9.528], [0.0, 5.877, 10.994], [3.918, 0.0, 0.733], [5.877, 0.0, 2.199], [5.877, 1.959, 3.665], [3.918, 1.959, 5.131], [3.918, 0.0, 6.597], [5.877, 0.0, 8.062], [5.877, 1.959, 9.528], [3.918, 1.959, 10.994], [3.918, 3.918, 0.733], [5.877, 3.918, 2.199], [5.877, 5.877, 3.665], [3.918, 5.877, 5.131], [3.918, 3.918, 6.597], [5.877, 3.918, 8.062], [5.877, 5.877, 9.528], [3.918, 5.877, 10.994]]}, "structure_after_relaxing": {"cell_A": [[7.836, 0.0, 0.0], [0.0, 7.836, 0.0], [0.0, 0.0, 11.668]], "symbols": ["Ge", "Ge", "Ge", "Ge", "Ge", "Ge", "Ge", "Ge", "Ge", "Ge", "Ge", "Ge", "Ge", "Ge", "Ge", "Ge", "Ge", "Ge", "Ge", "Ge", "Ge", "Sn", "Ge", "Ge", "Ge", "Ge", "Ge", "Ge", "Ge", "Ge", "Ge", "Sn"], "positions_A": [[0.002, -0.0, 0.726], [1.942, 0.016, 2.213], [1.942, 1.976, 3.647], [0.014, 1.976, 5.081], [0.078, 0.013, 6.459], [1.94, 0.022, 7.984], [1.958, 1.96, 9.481], [0.016, 1.974, 10.962], [0.02, 3.919, 0.746], [1.942, 3.904, 2.212], [1.957, 5.861, 3.626], [0.014, 5.856, 5.083], [-0.001, 3.898, 6.547], [1.945, 3.901, 7.998], [1.879, 5.883, 9.39], [0.027, 5.863, 10.951], [3.918, 0.084, 0.814], [5.896, 0.015, 2.212], [5.894, 1.961, 3.666], [3.903, 1.976, 5.079], [3.833, -0.0, 6.48], [5.887, 0.017, 8.002], [5.871, 2.039, 9.571], [3.896, 1.977, 10.978], [3.905, 3.84, 0.834], [5.898, 3.905, 2.21], [5.878, 5.877, 3.647], [3.902, 5.858, 5.081], [3.918, 3.916, 6.565], [5.891, 3.891, 8.009], [5.969, 5.785, 9.48], [3.901, 5.867, 10.959]]}}, "second_layer": {"material": "Si", "cell": "four atoms", "unstrained_a_by_Vegards_law_A": 5.432, "mean_strain_in_plane_percent": 2.01, "strain_along_growth_axis_percent": -1.54, "mean_tensile_stress_in_plane_GPa": 3.5, "mean_bond_lengths_A": {"Si–Si": 2.372}, "band_gap_eV": {"HSE06": 0.794, "HSE06 with spin–orbit coupling": 0.793}, "HSE06_valleys_above_conduction_edge_eV": {"Δ": [0.33, 0.33, -0.0], "X": [0.47, 0.47, 0.18], "L": [1.13, 1.13, 1.13, 1.13], "Γ": [2.26]}, "r2SCAN_splitting_of_top_two_valence_bands_eV": 0.239, "structure_before_relaxing": {"cell_A": [[3.918, 0.0, 0.0], [0.0, 3.918, 0.0], [0.0, 0.0, 5.332]], "symbols": ["Si", "Si", "Si", "Si"], "positions_A": [[0.0, 0.0, 0.666], [1.959, 0.0, 1.999], [1.959, 1.959, 3.332], [0.0, 1.959, 4.665]]}, "structure_after_relaxing": {"cell_A": [[3.918, 0.0, 0.0], [0.0, 3.918, 0.0], [0.0, 0.0, 5.348]], "symbols": ["Si", "Si", "Si", "Si"], "positions_A": [[-0.0, 0.0, 0.669], [1.959, -0.0, 2.006], [1.959, 1.959, 3.343], [0.0, 1.959, 4.68]]}}, "superlattice_before_relaxing": {"cell_A": [[7.836, 0.0, 0.0], [0.0, 7.836, 0.0], [0.0, 0.0, 33.548]], "symbols": ["Ge", "Ge", "Ge", "Ge", "Ge", "Ge", "Ge", "Ge", "Ge", "Ge", "Ge", "Ge", "Ge", "Ge", "Ge", "Ge", "Ge", "Ge", "Ge", "Ge", "Ge", "Sn", "Ge", "Ge", "Ge", "Ge", "Ge", "Ge", "Ge", "Ge", "Ge", "Sn", "Ge", "Ge", "Ge", "Ge", "Ge", "Ge", "Ge", "Ge", "Ge", "Ge", "Ge", "Ge", "Ge", "Ge", "Ge", "Ge", "Si", "Si", "Si", "Si", "Si", "Si", "Si", "Si", "Si", "Si", "Si", "Si", "Si", "Si", "Si", "Si", "Si", "Si", "Si", "Si", "Si", "Si", "Si", "Si", "Si", "Si", "Si", "Si", "Si", "Si", "Si", "Si", "Si", "Si", "Si", "Si", "Si", "Si", "Si", "Si", "Si", "Si", "Si", "Si", "Si", "Si", "Si", "Si"], "positions_A": [[0.002, 7.836, 0.726], [1.942, 0.016, 2.213], [1.942, 1.976, 3.647], [0.014, 1.976, 5.081], [0.078, 0.013, 6.459], [1.94, 0.022, 7.984], [1.958, 1.96, 9.481], [0.016, 1.974, 10.962], [0.02, 3.919, 0.746], [1.942, 3.904, 2.212], [1.957, 5.861, 3.626], [0.014, 5.856, 5.083], [7.835, 3.898, 6.547], [1.945, 3.901, 7.998], [1.879, 5.883, 9.39], [0.027, 5.863, 10.951], [3.918, 0.084, 0.814], [5.896, 0.015, 2.212], [5.894, 1.961, 3.666], [3.903, 1.976, 5.079], [3.833, 7.836, 6.48], [5.887, 0.017, 8.002], [5.871, 2.039, 9.571], [3.896, 1.977, 10.978], [3.905, 3.84, 0.834], [5.898, 3.905, 2.21], [5.878, 5.877, 3.647], [3.902, 5.858, 5.081], [3.918, 3.916, 6.565], [5.891, 3.891, 8.009], [5.969, 5.785, 9.48], [3.901, 5.867, 10.959], [0.002, 7.836, 12.395], [1.942, 0.016, 13.882], [1.942, 1.976, 15.315], [0.014, 1.976, 16.749], [0.02, 3.919, 12.414], [1.942, 3.904, 13.88], [1.957, 5.861, 15.295], [0.014, 5.856, 16.752], [3.918, 0.084, 12.482], [5.896, 0.015, 13.88], [5.894, 1.961, 15.334], [3.903, 1.976, 16.747], [3.905, 3.84, 12.502], [5.898, 3.905, 13.879], [5.878, 5.877, 15.316], [3.902, 5.858, 16.749], [0.0, 0.0, 18.171], [1.959, 0.0, 19.508], [1.959, 1.959, 20.845], [0.0, 1.959, 22.182], [0.0, 0.0, 23.52], [1.959, 0.0, 24.857], [1.959, 1.959, 26.194], [0.0, 1.959, 27.531], [0.0, 0.0, 28.868], [1.959, 0.0, 30.205], [1.959, 1.959, 31.542], [0.0, 1.959, 32.879], [0.0, 3.918, 18.171], [1.959, 3.918, 19.508], [1.959, 5.877, 20.845], [0.0, 5.877, 22.182], [0.0, 3.918, 23.52], [1.959, 3.918, 24.857], [1.959, 5.877, 26.194], [0.0, 5.877, 27.531], [0.0, 3.918, 28.868], [1.959, 3.918, 30.205], [1.959, 5.877, 31.542], [0.0, 5.877, 32.879], [3.918, 0.0, 18.171], [5.877, 0.0, 19.508], [5.877, 1.959, 20.845], [3.918, 1.959, 22.182], [3.918, 0.0, 23.52], [5.877, 0.0, 24.857], [5.877, 1.959, 26.194], [3.918, 1.959, 27.531], [3.918, 0.0, 28.868], [5.877, 0.0, 30.205], [5.877, 1.959, 31.542], [3.918, 1.959, 32.879], [3.918, 3.918, 18.171], [5.877, 3.918, 19.508], [5.877, 5.877, 20.845], [3.918, 5.877, 22.182], [3.918, 3.918, 23.52], [5.877, 3.918, 24.857], [5.877, 5.877, 26.194], [3.918, 5.877, 27.531], [3.918, 3.918, 28.868], [5.877, 3.918, 30.205], [5.877, 5.877, 31.542], [3.918, 5.877, 32.879]]}, "superlattice_after_relaxing": {"cell_A": [[7.836, 0.0, 0.0], [0.0, 7.836, 0.0], [0.0, 0.0, 33.548]], "symbols": ["Ge", "Ge", "Ge", "Ge", "Ge", "Ge", "Ge", "Ge", "Ge", "Ge", "Ge", "Ge", "Ge", "Ge", "Ge", "Ge", "Ge", "Ge", "Ge", "Ge", "Ge", "Sn", "Ge", "Ge", "Ge", "Ge", "Ge", "Ge", "Ge", "Ge", "Ge", "Sn", "Ge", "Ge", "Ge", "Ge", "Ge", "Ge", "Ge", "Ge", "Ge", "Ge", "Ge", "Ge", "Ge", "Ge", "Ge", "Ge", "Si", "Si", "Si", "Si", "Si", "Si", "Si", "Si", "Si", "Si", "Si", "Si", "Si", "Si", "Si", "Si", "Si", "Si", "Si", "Si", "Si", "Si", "Si", "Si", "Si", "Si", "Si", "Si", "Si", "Si", "Si", "Si", "Si", "Si", "Si", "Si", "Si", "Si", "Si", "Si", "Si", "Si", "Si", "Si", "Si", "Si", "Si", "Si"], "positions_A": [[-0.001, 7.834, 0.745], [1.963, -0.007, 2.189], [1.971, 1.986, 3.585], [0.018, 1.981, 5.016], [0.077, 0.028, 6.429], [1.934, 0.027, 7.972], [1.957, 1.961, 9.478], [0.02, 1.979, 10.967], [-0.013, 3.919, 0.726], [1.963, 3.923, 2.136], [1.958, 5.847, 3.608], [0.016, 5.853, 5.071], [7.835, 3.886, 6.523], [1.94, 3.898, 7.989], [1.877, 5.884, 9.38], [0.032, 5.859, 10.955], [3.918, -0.006, 0.737], [5.872, -0.006, 2.192], [5.864, 1.96, 3.625], [3.898, 1.979, 5.068], [3.83, 7.836, 6.47], [5.89, 0.02, 7.994], [5.871, 2.042, 9.576], [3.892, 1.985, 10.984], [3.93, 3.923, 0.716], [5.871, 3.922, 2.187], [5.874, 5.874, 3.645], [3.898, 5.854, 5.074], [3.917, 3.914, 6.56], [5.895, 3.886, 8.001], [5.973, 5.781, 9.478], [3.899, 5.864, 10.962], [0.004, 7.837, 12.395], [1.939, 0.02, 13.887], [1.932, 1.947, 15.369], [-0.004, 1.955, 16.824], [0.033, 3.919, 12.433], [1.937, 3.9, 13.941], [1.958, 5.891, 15.329], [-0.004, 5.883, 16.773], [3.919, 0.089, 12.486], [5.901, 0.021, 13.882], [5.907, 1.961, 15.346], [3.925, 1.955, 16.771], [3.89, 3.841, 12.527], [5.901, 3.902, 13.884], [5.88, 5.88, 15.31], [3.924, 5.883, 16.768], [-0.004, -0.01, 18.183], [1.965, -0.004, 19.501], [1.961, 1.96, 20.837], [0.001, 1.96, 22.178], [0.001, 0.001, 23.52], [1.959, 0.001, 24.862], [1.959, 1.96, 26.201], [0.001, 1.96, 27.541], [0.002, 0.0, 28.878], [1.958, 0.0, 30.221], [1.958, 1.957, 31.566], [-0.005, 1.954, 32.899], [-0.001, 3.93, 18.174], [1.964, 3.923, 19.498], [1.965, 5.877, 20.845], [0.002, 5.877, 22.181], [0.001, 3.918, 23.521], [1.959, 3.917, 24.862], [1.959, 5.876, 26.2], [0.001, 5.876, 27.541], [0.001, 3.917, 28.882], [1.958, 3.917, 30.224], [1.957, 5.878, 31.562], [-0.005, 5.881, 32.895], [3.924, -0.0, 18.163], [5.873, -0.004, 19.51], [5.876, 1.961, 20.841], [3.918, 1.96, 22.181], [3.918, 0.002, 23.524], [5.878, 0.001, 24.862], [5.878, 1.959, 26.202], [3.918, 1.96, 27.541], [3.916, 0.0, 28.879], [5.878, 0.0, 30.213], [5.877, 1.953, 31.558], [3.922, 1.954, 32.896], [3.921, 3.92, 18.155], [5.874, 3.923, 19.501], [5.873, 5.876, 20.849], [3.918, 5.877, 22.19], [3.918, 3.917, 23.525], [5.878, 3.917, 24.862], [5.878, 5.877, 26.201], [3.918, 5.876, 27.541], [3.918, 3.917, 28.883], [5.878, 3.917, 30.221], [5.879, 5.882, 31.554], [3.922, 5.881, 32.887]]}, "run_times": ["r²SCAN+rVV10 relaxation of a strained layer in VASP, 2 runs (4 to 32 atoms): 91 to 2,352 s each on 16 vCPUs (AMD EPYC).", "r²SCAN and HSE06 levels of a strained layer in VASP, 2 runs (4 to 32 atoms): 33 to 2,965 s each on 16 vCPUs (AMD EPYC).", "r²SCAN levels of a strained layer, without and with spin–orbit coupling, in VASP, 2 runs (4 to 32 atoms): 32 to 1,345 s each on 16 vCPUs (AMD EPYC).", "r²SCAN relaxation of the superlattice in VASP (96 atoms): 705 s on 60 vCPUs (Intel Xeon)."]}